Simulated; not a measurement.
{"formula": "Ca5VO6", "space_group": "C2/m", "property": "relaxed structure and formation energy", "method": {"name": "r²SCAN+U (U = 1 eV on V)", "program": "dft", "known_error": "On oxides and halides with a U in our tests, it missed measured formation enthalpies by 0.03 eV per atom and volumes by 1% on average. Its competing phases and elements may have used any of our builds. Put on one zero, their energies agreed within 0.13 meV per atom in nine of ten, but about one magnetic run in fifty ended in another state."}, "notes": ["A learned potential took the relaxation's first steps, and DFT finished it. No distortion of lower symmetry was looked for, except any that an order of spins or orbitals brings, so the crystal may be unstable against one.", "The hull is built from a list of measured and predicted phases of these elements, in the same method. Most of those were relaxed by a learned potential and then loosely by DFT, which in a few left the potential's cell as it was.", "The energies of the metals with a U, and of O₂, F₂ and Cl₂, each have a shift that is fitted to measured formation enthalpies.", "A label such as Ca1 counts that element's sites, in the structure's order.", "The formation energy is relative to fcc Ca, V's fitted energy and O₂'s fitted energy.", "Its gap is called direct or indirect in the zone of the magnetic cell, which is twice as large as the crystal's primitive cell and folds its bands.", "In our tests on oxides, the gap in r²SCAN with a U missed measured ones by 0.5 eV on average, and was about as often too wide as too narrow.", "r²SCAN+U can choose the wrong magnetic order, or give one to a crystal that really has none."], "caution": "Some of these results are doubtful; see the notes after them.", "structure": {"cell": {"a": 5.77, "b": 9.994, "c": 5.762, "beta": 109.48}, "sites": [["Ca", "2a", 0, 0, 0], ["Ca", "4g", 0, 0.3354, 0], ["Ca", "4h", 0, 0.167, 0.5], ["V", "2d", 0, 0.5, 0.5], ["O", "4i", 0.2591, 0, 0.7425], ["O", "8j", 0.2426, 0.339, 0.7448]], "relaxed_in": "r²SCAN+U (U = 1 eV on V)", "before_relaxation": {"source": "a calculated one from the Alexandria database", "space_group": "C2/m", "cell": {"a": 5.834, "b": 10.098, "c": 5.827, "beta": 109.53}, "sites": [["Ca", "2a", 0, 0, 0], ["Ca", "4g", 0, 0.3356, 0], ["Ca", "4h", 0, 0.1669, 0.5], ["V", "2d", 0, 0.5, 0.5], ["O", "4i", 0.2576, 0, 0.7439], ["O", "8j", 0.2433, 0.3385, 0.7453]]}}, "values": {"formation_energy_eV_per_atom": -3.079, "energy_above_hull_meV_per_atom": 28, "band_gap_eV": 2.38, "gap_is_direct": false, "least_direct_gap_eV": 2.41, "density_g_per_cm3": 3.68, "volume_Å3_per_atom": 13.05, "magnetic_order": "antiferromagnetic", "kind_of_order_is_decided_in_this_method": true, "net_moment_μB_per_formula_unit": 0.0, "dimensions_of_bonding": 3, "is_polar": false, "nearest_neighbours_Å": {"V–O": 2.28, "Ca–O": 2.34}, "neighbours": {"Ca1": "6 O (4 at 2.35 and 2 at 2.43 Å) [CaO₆ octahedron, angles 87 to 93°]", "Ca2": "6 O (4 at 2.34 and 2 at 2.44 Å) [CaO₆ octahedron]", "Ca3": "6 O (4 at 2.36 and 2 at 2.37 Å) [CaO₆ octahedron]", "V": "6 O (2 at 2.28 and 4 at 2.29 Å) [VO₆ octahedron]", "O1": "1 V at 2.28 Å and 5 Ca (2 at 2.34, 2 at 2.36 and 1 at 2.43 Å)", "O2": "1 V at 2.29 Å and 5 Ca at 2.34 to 2.44 Å"}, "shortest_distances_of_other_pairs_Å": {"Ca–Ca": 3.29, "Ca–V": 3.32}, "lowest_mixture_of_other_formulas": [{"formula": "CaO", "space_group": "Fm-3m", "share_of_atoms": 0.778, "formation_energy_eV_per_atom": -3.293, "structure_is_from": "the Materials Project"}, {"formula": "CaV2O4", "space_group": "P2_1/c", "share_of_atoms": 0.194, "formation_energy_eV_per_atom": -2.81, "structure_is_from": "the Materials Project"}, {"formula": "V", "share_of_atoms": 0.028}], "energy_above_that_mixture_meV_per_atom": 28}, "notes_on_the_results": {"notes": ["Through their 6 O, Ca1 and Ca2 each share edges with 10 Ca and 2 V, and corners with 4 Ca (Ca–O–Ca 176 to 177°) and 2 V. Through its 6 O, Ca3 shares edges with 9 Ca and 3 V, and corners with 6 Ca (Ca–O–Ca 176 to 177°). Through its 6 O, V shares edges with 12 Ca, and corners with 6 Ca.", "The lowest calculated mixture of competing phases rests on the fitted energy of V, with which that metal's compounds are usually off by 0.1 eV for each of its atoms, and seldom by over 0.3. Alloys and other metal-rich compounds of V are left out in r²SCAN+U, and one of them might lower the mixture.", "Occupations of the d shells' natural orbitals, out of 1 for each spin, with U = 1 eV on V: V, majority 0.98 × 3, 0.15 × 2 and minority 0.12 × 2, 0.04 × 3."]}, "run_times": {"relaxation_and_ground_state": ["The learned potential PET-OMat, first guess at the structure, which DFT may not use (12 atoms): 6 s on 4 vCPUs (AMD EPYC).", "r²SCAN+U single point (12 atoms, 4×4×4 k-mesh, spin-polarised): 3 s on one H100 GPU.", "r²SCAN+U single point, 6 runs: from 10 s (12 atoms, 4×4×4 k-mesh, spin-polarised, light settings) to 38 s (24 atoms, 32 k-points, spin-polarised, light settings) on 4 vCPUs, summing to 1.9 min.", "r²SCAN+U single point, 4 runs (spin-polarised): from 9 s (24 atoms, 32 k-points, light settings) to 23 s (24 atoms, 147 k-points) on 16 vCPUs (AMD EPYC), summing to 57 s.", "r²SCAN+U relaxation (12 atoms, 4×4×4 k-mesh, spin-polarised, 5 steps): 15 s on 4 vCPUs (AMD EPYC 9R45).", "r²SCAN+U single point with band energies (24 atoms, 147 k-points, bands at 92 k-points, spin-polarised): 26 s on 16 vCPUs (AMD EPYC).", "r²SCAN+U single point with band energies, 2 runs (24 atoms, 147 k-points, spin-polarised): 43 s (bands at 34 k-points) and 1.9 min (bands at 41 k-points) on 4 vCPUs (Intel Xeon 6975P-C).", "Together these used 42 vCPU-minutes and 3 s of an H100."]}}